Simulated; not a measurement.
{"formula": "Ag8GeTe6", "space_group": "P1", "property": "electric field gradients and quadrupole couplings", "method": {"name": "r²SCAN+rVV10", "program": "dft", "known_error": "In our tests on 74 crystals, 83 quadrupole couplings of various elements lay typically 10% from the measured ones, and within 25% four times in five, though small ones can be far off."}, "notes": ["The gradients are for atoms at rest. Vzz is the tensor's principal value of largest size. A coupling is the size of eQVzz/h, for the isotope's tabulated quadrupole moment Q (Stone, IAEA, INDC(NDS)-0833, 2021). A site's number counts its element's sites in the structure's order.", "Spin–orbit coupling is left out, which can move the gradients at and beside Te. In our tests it moved some heavy elements' by next to nothing, and Bi's in Bi₂Se₃ by over half.", "The remaining notes are on the crystal's structure and ground state.", "r²SCAN+rVV10 puts Cu's and Ag's filled d levels too high, so such a compound's gap is typically 0.6 to 1.1 eV too narrow, and can close.", "With spin–orbit coupling a gap in r²SCAN+rVV10 is usually too narrow, so it needn't be nearer the real one than the gap without."], "caution": "Some of these results are doubtful; see the notes after them.", "structure": {"cell": {"a": 8.202, "b": 8.129, "c": 8.163, "alpha": 91.83, "beta": 118.54, "gamma": 119.48}, "sites": [["Ag", "1a", 0, 0, 0], ["Ag", "1a", -0.0357, 0.6981, 0.7384], ["Ag", "1a", 0.2261, 0.5934, 0.356], ["Ag", "1a", 0.3364, 0.9517, 0.2493], ["Ag", "1a", 0.4079, 0.1796, 0.9975], ["Ag", "1a", 0.5134, 0.5802, 1.0323], ["Ag", "1a", 0.5827, 0.29, 0.6225], ["Ag", "1a", 0.872, 0.2643, 0.9983], ["Ge", "1a", 0.9265, 0.1387, 0.5143], ["Te", "1a", 0.1606, 0.5218, 0.6594], ["Te", "1a", 0.1583, 0.9923, 0.592], ["Te", "1a", 0.3946, 0.3833, 0.2765], ["Te", "1a", 0.6356, 0.9865, 0.1344], ["Te", "1a", 0.6614, 0.9722, 0.6339], ["Te", "1a", 0.8688, 0.6071, 1.0228]], "relaxed_in": "r²SCAN+rVV10", "starting_structure": "a calculated one from the Alexandria database"}, "values": {"sites": {"Ag1": {"Vzz_1e21_V_per_m2": 8.23, "asymmetry": 0.19}, "Ag2": {"Vzz_1e21_V_per_m2": 9.2, "asymmetry": 0.65}, "Ag3": {"Vzz_1e21_V_per_m2": -4.0, "asymmetry": 0.6}, "Ag4": {"Vzz_1e21_V_per_m2": 3.06, "asymmetry": 0.81}, "Ag5": {"Vzz_1e21_V_per_m2": 8.23, "asymmetry": 0.63}, "Ag6": {"Vzz_1e21_V_per_m2": -3.84, "asymmetry": 0.74}, "Ag7": {"Vzz_1e21_V_per_m2": 3.35, "asymmetry": 0.81}, "Ag8": {"Vzz_1e21_V_per_m2": 5.17, "asymmetry": 0.6}, "Ge": {"Vzz_1e21_V_per_m2": 2.57, "asymmetry": 0.85, "Vzz_axis": "at 78° to its shortest bond (to Te)", "isotope": "73Ge", "quadrupole_coupling_size_MHz": 12.2, "highest_NQR_line_MHz": 1.91}, "Te1": {"Vzz_1e21_V_per_m2": 44.5, "asymmetry": 0.18}, "Te2": {"Vzz_1e21_V_per_m2": 39.0, "asymmetry": 0.41}, "Te3": {"Vzz_1e21_V_per_m2": -9.13, "asymmetry": 0.85}, "Te4": {"Vzz_1e21_V_per_m2": 32.6, "asymmetry": 0.28}, "Te5": {"Vzz_1e21_V_per_m2": 26.0, "asymmetry": 0.71}, "Te6": {"Vzz_1e21_V_per_m2": 7.05, "asymmetry": 0.59}}}, "ground_state": {"method": "r²SCAN+rVV10", "program": "dft", "energy_above_hull_meV_per_atom": 14, "magnetic_order": "none"}, "notes_on_the_results": {"notes": ["By Löwdin's projections, Ge's p orbital along the axis of Vzz holds 0.82 electrons, and the two across it 0.84 each on average. These counts move charge from anions to cations, so they compare only between sites with like neighbours, and to about 0.03 electron. In our tests an imbalance of under 0.2 electron followed the gradient poorly.", "Where the asymmetry is near 1, Vzz's sign and axis say little.", "The remaining notes are on the crystal's structure and ground state.", "The crystal's relaxation moved far from the starting structure.", "The crystal lies 14 meV per atom above another structure of this formula, one built by analogy with a form of Ag₈GeS₆, in space group Pna2_1."]}, "run_times": {"this_property": ["r²SCAN+rVV10 single point with electric field gradients (15 atoms, 120 k-points): 74 s on 16 vCPUs (Intel Xeon).", "r²SCAN+rVV10 single point (15 atoms, 120 k-points): 83 s on 16 vCPUs (Intel Xeon).", "Together these used 42 vCPU-minutes."]}}